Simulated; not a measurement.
{"formula": "LiSiS2", "space_group": "P2/m", "property": "effective masses", "method": {"name": "r²SCAN without spin–orbit coupling or phonons, as the bare bands' conductivity masses, averaged over each edge's carriers at 300 K", "program": "The DFT code and BoltzTraP2 26.3.1", "known_error": "In our tests against HSE06 with spin–orbit coupling, r²SCAN's mean masses were 8% off for the electrons of 12 semiconductors and 13% off for the holes of nine, which were mostly too light."}, "notes": ["A carrier's mass is the harmonic mean over directions.", "The distance to the next band is the least at one k-point, among the states within 0.1 eV of the edge.", "Coordinates of k are in the reciprocal axes of the conventional cell.", "The remaining notes are on the crystal's structure and ground state.", "The gap in r²SCAN is typically 20 to 30% too narrow, by our tests."], "values": {"electron_mass_mₑ": 0.4, "electron_masses_by_direction_mₑ": {"along b": 0.16, "at 6° from a": 1.3, "at 6° from the normal to the ab plane": 3.4}, "electron_density_of_states_mass_mₑ": 1.2, "effective_density_of_conduction_states_at_300_K_per_cm3": 3.5e+19, "conduction_bottom_at": "near k = (0.05, 0, 0.27)", "distance_to_the_next_conduction_band_eV": 0.04, "hole_mass_mₑ": 0.85, "hole_masses_by_direction_mₑ": {"along b": 0.32, "at 3° from [10−1]": 3.6, "at 3° from [101]": 7.2}, "hole_density_of_states_mass_mₑ": 3.2, "effective_density_of_valence_states_at_300_K_per_cm3": 1.4e+20, "valence_top_at": "Γ", "distance_to_the_next_valence_band_eV": 0.04}, "structure": {"cell": {"a": 6.269, "b": 3.453, "c": 6.95, "beta": 94.5}, "sites": [["Li", "1a", 0, 0, 0], ["Li", "1c", 0, 0, 0.5], ["Si", "2n", 0.4646, 0.5, 0.3339], ["S", "2m", 0.3558, 0, 0.7652], ["S", "2n", 0.14, 0.5, 0.2539]], "relaxed_in": "r²SCAN", "starting_structure": "a calculated one from the Alexandria database"}, "ground_state": {"method": "r²SCAN", "program": "dft", "energy_above_hull_meV_per_atom": 32, "magnetic_order": "none"}, "run_times": {"this_property": ["r²SCAN single point with band energies, 2 runs (8 atoms, 60 k-points): 6 s (bands at 2 k-points) and 8 s (bands at 99 k-points) on 4 vCPUs (Intel Xeon).", "r²SCAN single point with band energies, 4 runs (8 atoms, 60 k-points): from 5 s (bands at 255 k-points) to 9 s (bands at 279 k-points) on 16 vCPUs, summing to 24 s.", "BoltzTraP2, band interpolation and Boltzmann transport (8 atoms, 5 bands, 605 irreducible k-points): 6 s on 4 vCPUs (AMD EPYC).", "Together these used 7.7 vCPU-minutes."]}}